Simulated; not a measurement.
{"formula": "Tl3UI7", "space_group": "P1", "property": "relaxed structure and formation energy", "method": {"name": "r²SCAN+U (U = 1 eV on uranium)", "program": "dft", "known_error": "On oxides and halides of Ce and uranium in our tests, it missed measured formation enthalpies by 0.04 eV per atom on average."}, "notes": ["A learned potential took the relaxation's first steps, and DFT finished it. No distortion of lower symmetry was looked for, except any that an order of spins or orbitals brings, so the crystal may be unstable against one.", "The values with spin–orbit coupling rest on a further run, with no atom moved and the spins started along c. All the others leave it out.", "The hull is built from a list of measured and predicted phases of these elements, in the same method. Most of those were relaxed by a learned potential and then loosely by DFT, which in a few left the potential's cell as it was.", "The energies of the metals with a U, and of O₂, F₂ and Cl₂, each have a shift that is fitted to measured formation enthalpies.", "A label such as Tl1 counts that element's sites, in the structure's order.", "Our list of phases has no other structure of this formula, so none was compared.", "The moments on uranium are the spins alone, without the orbital moment, which opposes the spin and is usually as large or larger. The real moments on uranium, and their order, may be quite different, or they may vanish.", "Uranium has no stable isotope, so this crystal is radioactive.", "The formation energy isn't corrected for spin–orbit coupling.", "In our tests on UO₂, CeO₂ and CeF₃, the gap in r²SCAN+U was about 1 to 3 eV too narrow (against the measured gaps in Chen and Kaltsoyannis, J. Phys. Chem. C 126, 11426, 2022; Lukens et al., Chemical Science, 2023; and Itoh et al., Journal of Luminescence, 2009).", "With spin–orbit coupling a gap in r²SCAN+U is usually too narrow, so it needn't be nearer the real one than the gap without.", "r²SCAN+U can choose the wrong magnetic order, or give one to a crystal that really has none."], "caution": "Some of these results are doubtful; see the notes after them.", "structure": {"cell": {"a": 8.146, "b": 8.232, "c": 9.168, "alpha": 65.8, "beta": 70.04, "gamma": 80.93}, "sites": [["Tl", "1a", 0, 0, 0], ["Tl", "1a", 0.2433, 0.7187, 0.5144], ["Tl", "1a", 0.5459, 0.434, 0.9871], ["U", "1a", 0.6723, 0.1287, 0.561], ["I", "1a", 0.0454, 0.1342, 0.3107], ["I", "1a", 0.3529, 0.2825, 0.7894], ["I", "1a", 0.3634, 0.8278, 0.7751], ["I", "1a", 0.5937, 0.02, 0.3038], ["I", "1a", 0.6309, 0.5002, 0.3104], ["I", "1a", 0.8353, 0.8008, 0.7889], ["I", "1a", 0.8669, 0.324, 0.6812]], "relaxed_in": "r²SCAN+U (U = 1 eV on uranium)", "before_relaxation": {"source": "a calculated one from the Alexandria database", "space_group": "Cm", "cell": {"a": 12.705, "b": 10.588, "c": 9.204, "beta": 119.73}, "sites": [["Tl", "2a", 0, 0, 0], ["Tl", "4b", 0.0142, 0.2824, 0.5317], ["U", "2a", 0.4155, 0, 0.9575], ["I", "2a", 0.1163, 0, 0.7429], ["I", "2a", 0.3222, 0, 0.215], ["I", "2a", 0.6126, 0, 0.847], ["I", "4b", 0.0866, 0.3039, 0.2059], ["I", "4b", 0.3351, 0.2381, 0.7265]]}}, "values": {"formation_energy_eV_per_atom": -0.871, "energy_above_hull_meV_per_atom": 67, "band_gap_eV": 1.01, "gap_is_direct": false, "least_direct_gap_eV": 1.05, "density_g_per_cm3": 5.48, "volume_Å3_per_atom": 47.9, "magnetic_order": "ferromagnetic", "kind_of_order_is_decided_in_this_method": false, "net_moment_μB_per_formula_unit": 2.0, "band_gap_with_spin_orbit_eV": 0.91, "dimensions_of_bonding": 3, "is_polar": true, "nearest_neighbours_Å": {"U–I": 3.03, "Tl–I": 3.33}, "neighbours": {"Tl1": "6 I at 3.42 to 3.65 Å", "Tl2": "6 I at 3.33 to 3.69 Å [1 more I at 4.26 Å]", "Tl3": "6 I at 3.42 to 3.58 Å", "U": "7 I at 3.03 to 3.31 Å", "I1, I5 and I7": "1 U at 3.03 to 3.12 Å and 2 Tl at 3.42 to 3.69 Å", "I2, I3, I4 and I6": "1 U at 3.09 to 3.31 Å and 3 Tl at 3.33 to 3.65 Å"}, "lowest_mixture_of_other_formulas": [{"formula": "Tl2UI6", "space_group": "P2_1/c", "share_of_atoms": 0.818, "formation_energy_eV_per_atom": -0.979, "structure_is_from": "Alexandria"}, {"formula": "TlI", "space_group": "Cmcm", "share_of_atoms": 0.182, "formation_energy_eV_per_atom": -0.754, "structure_is_from": "the Materials Project"}], "energy_above_that_mixture_meV_per_atom": 67}, "notes_on_the_results": {"notes": ["Another state ties with parallel spins, which are shown by convention.", "The crystal's relaxation began in space group Cm with 11 atoms in the primitive cell, and didn't keep that symmetry.", "Through its 6 I, each Tl shares edges with 2 Tl and 3 U, and corners with 6 Tl (Tl–I–Tl 94 to 130°). Through its 7 I, U shares edges with 9 Tl.", "The formation energy is relative to hcp Tl, uranium's fitted energy and solid I₂.", "The magnetic order is undecided, since the lowest states are too close to rank with confidence. The spins lie 8.1 Å or more apart and hardly couple, so they would be paramagnetic at all but the lowest temperatures.", "Occupations of the f shells' natural orbitals, out of 1 for each spin, with U = 1 eV on uranium: U, majority 1.00 × 2, 0.18, 0.15, 0.07, 0.06, 0.03 and minority 0.10, 0.06 × 2, 0.04, 0.03, 0.02 × 2. These 5f orbitals are found without spin–orbit coupling, which would mix them, so the real states are combinations of them.", "The electrons with a U may settle in several states, and this is the lowest that a search found in this cell. The orbitals with a U have less symmetry than the starting structure, and the atoms were free to follow. An order of f orbitals can distort a crystal far more here than it really does.", "The band gap is indirect, from a point near k = (−0.33, 0.34, 0.01) to the zone-boundary point k = (0.5, 0, 0.5). Both edges of the gap belong to the majority spin. The least direct gap within one spin lies at a point near k = (0.47, −0.32, 0.07). Here k is in the reciprocal axes of the conventional cell.", "Spin–orbit coupling changes the gap by at most a third, and on average narrows the direct gaps by under a third of the least one, so the bands are taken not to be inverted by it."]}, "run_times": {"relaxation_and_ground_state": ["The learned potential PET-OMat, first guess at the structure, which DFT may not use (11 atoms): 11 s on 4 vCPUs (AMD EPYC).", "r²SCAN+U single point, 14 runs (11 atoms): from 22 s (12 k-points, spin-polarised, light settings) to 43 min (18 k-points, spin-polarised) on 4 vCPUs, summing to 79 min.", "r²SCAN+U single point, 7 runs (22 atoms, spin-polarised, light settings): from 42 s (9 k-points) to 95 s (12 k-points) on 16 vCPUs (Intel Xeon), summing to 7.2 min.", "r²SCAN+U search for the lowest filling of the orbitals, 3 runs (11 atoms, spin-polarised, light settings): from 35 s (8 k-points) to 7.1 min (9 k-points) on 4 vCPUs, summing to 14 min.", "r²SCAN+U relaxation, 5 runs (spin-polarised): from 7.0 min (11 atoms, 18 k-points, 4 steps) to 32 min (22 atoms, 48 k-points, 2 steps) on 16 vCPUs (Intel Xeon), summing to 91 min.", "r²SCAN+U single point with band energies, 4 runs (11 atoms, spin-polarised): from 61 s (18 k-points, bands at 20 k-points) to 11 min (96 k-points, bands at 45 k-points) on 16 vCPUs (Intel Xeon), summing to 21 min.", "r²SCAN+U+SOC single point with band energies, 2 runs (11 atoms, 18 k-points): 3.3 min (bands at 20 k-points) and 76 min (with a search for the band edges over many further k-points) on 16 vCPUs.", "Together these used 59 vCPU-hours."]}}